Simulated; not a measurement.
{"formula": "AgMnOSe", "space_group": "P4/nmm", "property": "electric field gradients and quadrupole couplings", "method": {"name": "r²SCAN", "program": "dft", "known_error": "In our tests on 74 crystals, none a known magnet or with a U, 83 quadrupole couplings lay typically 10% from the measured ones, but small ones can be far off, and in four salts with nearly degenerate d orbitals Fe's Mössbauer splittings were mostly 1.6 to 3 times too large."}, "notes": ["The gradients are for atoms at rest. Vzz is the tensor's principal value of largest size. A coupling is the size of eQVzz/h, for the isotope's tabulated quadrupole moment Q (Stone, IAEA, INDC(NDS)-0833, 2021).", "The gradients are those of the magnetic state, whose order, uneven filling of the orbitals or slight distortion can give a site a gradient or an asymmetry that the structure's symmetry forbids. Where it makes a site's atoms differ, the largest is given. An NQR line leaves out the hyperfine field of that order, which would split it.", "The remaining notes are on the crystal's structure and ground state.", "Without a U, r²SCAN can turn an insulating sulfide or selenide with moments into a metal, as r²SCAN did GaV₄S₈ in our tests, though most such metals had no gap in HSE06 either.", "r²SCAN can give a metal moments that are too large, or that the real one lacks, and can choose the wrong order."], "caution": "Some of these results are doubtful; see the notes after them.", "structure": {"origin_choice": 2, "cell": {"a": 3.983, "c": 9.545}, "sites": [["Ag", "2a", 0.75, 0.25, 0], ["Mn", "2c", 0.25, 0.25, 0.4551], ["O", "2b", 0.75, 0.25, 0.5], ["Se", "2c", 0.25, 0.25, 0.1873]], "relaxed_in": "r²SCAN", "starting_structure": "a calculated one from the Open Quantum Materials Database"}, "values": {"sites": {"Ag": {"Vzz_1e21_V_per_m2": -1.74, "asymmetry": 0.0}, "Mn": {"Vzz_1e21_V_per_m2": 2.38, "asymmetry": 0.0, "Vzz_axis": "along c", "isotope": "55Mn", "quadrupole_coupling_size_MHz": 19.0, "highest_NQR_line_MHz": 5.7}, "O": {"Vzz_1e21_V_per_m2": -6.7, "asymmetry": 0.0, "isotope": "17O", "quadrupole_coupling_size_MHz": 4.15, "highest_NQR_line_MHz": 1.24}, "Se": {"Vzz_1e21_V_per_m2": 0.76, "asymmetry": 0.0}}}, "ground_state": {"method": "r²SCAN", "program": "dft", "energy_above_hull_meV_per_atom": 150, "magnetic_order": "antiferromagnetic"}, "notes_on_the_results": {"notes": ["By Löwdin's projections, Mn's d orbitals hold 5.21 electrons, and dxy + dx²−y² − (dxz + dyz)/2 − dz² is −0.19, with z along the axis of Vzz. These counts move charge from anions to cations, so they compare only between sites with like neighbours, and to about 0.03 electron. A positive imbalance makes Vzz more positive, but uneven p orbitals, which aren't counted, often outweigh it.", "At Ag, O and Se, a coarser mesh of k-points may change the gradient by up to a quarter, or by 0.04 × 10²¹ V/m² where it is small."]}, "run_times": {"this_property": ["r²SCAN single point with electric field gradients, 2 runs (8 atoms, spin-polarised): 40 s (1,280 k-points) and 85 s (2,700 k-points) on 16 vCPUs (AMD EPYC).", "r²SCAN single point (8 atoms, 588 k-points, spin-polarised): 2.0 min on 4 vCPUs (AMD EPYC).", "Together these used 41 vCPU-minutes."]}}